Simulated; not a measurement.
{"series": "Core levels after adsorption of the compounds MCl4 on bare amorphous InGaZnO₄", "what_changes": "the central atom M", "about": "These values are gathered from the members' own records, and the series may have further members that aren't given here. A pair of members is compared in the methods that have both. The methods disagree on it if two put it in opposite orders, each by more than any stated margin, and it's otherwise too close to tell if one is within that margin. Signs are counted likewise. A percentage is null where the mean size is within the margin. Agreement between methods doesn't show that they're right.", "quantities": [{"quantity": "shift of the named atom's line from the free molecule's, in eV", "methods_and_checks": ["Plane-wave PAW DFT in VASP 6.6.1, as the difference of total energies with and without a core hole, corrected on a surface for the hole's periodic images. Each functional takes the same structure, which r²SCAN+rVV10 in our DFT code relaxed, mostly from a learned potential's proposal. Each element's binding energies are tied to one measured line, so the functionals' agreement on their size shows little, and it's their changes between members that test them. The runs have a frozen core, and on our test molecules r²SCAN's 2p shifts of Al, Si, P and S were on average 6 to 7% larger than all-electron PySCF's, by up to 0.6 eV, and some metals' were off by as large a share or more. A small shift whose initial- and final-state parts nearly cancel can be off by a larger one. A member with unlike atoms of an element gives the sort that its note names. Unless the quantity names an element, that atom can be of another element from one member to the next, as the one that binds comes first. Outside metals each face has its own zero, its vacuum level, so a change of binding energy between faces includes that of their potentials, and spectra wouldn't show it as it stands. Members can differ in their site and coverage, and their own records have the known errors."], "members": [{"member": "SiCl4", "note": "2p3/2 of Si in SiCl4, bonded to 4 Cl, and to O of the surface; counted from free SiCl4's Si bonded to 4 Cl; its sort is unchecked against measurements", "r²SCAN": -0.89, "HSE06": -0.8, "PBEsol": -1.0}, {"member": "TiCl4", "note": "2p3/2 of Ti in TiCl4, bonded to 4 Cl, and to 2 O of the surface; counted from free TiCl4's Ti bonded to 4 Cl; its own record has a doubt; its sort is unchecked against measurements. Its energy was slow to settle, probably as electrons drifted into a level that the hole pulls down, so every functional's value may include some or all of that transfer. Its values, but for PBEsol's, are from a second start, which stops sooner, with less transfer of electrons, and where a transfer is real the first may be the better.", "HSE06": -0.59, "PBEsol": -1.0}, {"member": "ZrCl4", "note": "3d5/2 of Zr in ZrCl4, bonded to 4 Cl, and to 2 O of the surface; counted from free ZrCl4's Zr bonded to 4 Cl; its sort is unchecked against measurements", "r²SCAN": -0.99, "HSE06": -0.9, "PBEsol": -1.09}, {"member": "HfCl4", "note": "4f7/2 of Hf in HfCl4, bonded to 4 Cl, and to 2 O of the surface; counted from free HfCl4's Hf bonded to 4 Cl; its sort is unchecked against measurements", "r²SCAN": -1.12, "HSE06": -1.06, "PBEsol": -1.23}]}, {"quantity": "Cl 2p3/2 binding energy from the clean face's vacuum level, in eV", "methods_and_checks": ["Plane-wave PAW DFT in VASP 6.6.1, as the difference of total energies with and without a core hole, corrected on a surface for the hole's periodic images. Each functional takes the same structure, which r²SCAN+rVV10 in our DFT code relaxed, mostly from a learned potential's proposal. Each element's binding energies are tied to one measured line, so the functionals' agreement on their size shows little, and it's their changes between members that test them. The runs have a frozen core, and on our test molecules r²SCAN's 2p shifts of Al, Si, P and S were on average 6 to 7% larger than all-electron PySCF's, by up to 0.6 eV, and some metals' were off by as large a share or more. A small shift whose initial- and final-state parts nearly cancel can be off by a larger one. A member with unlike atoms of an element gives the sort that its note names. Unless the quantity names an element, that atom can be of another element from one member to the next, as the one that binds comes first. Outside metals each face has its own zero, its vacuum level, so a change of binding energy between faces includes that of their potentials, and spectra wouldn't show it as it stands. Members can differ in their site and coverage, and their own records have the known errors."], "members": [{"member": "SiCl4", "note": "2p3/2 of Cl in SiCl4, bonded to Si, and to Zn of the surface; its sort is unchecked against measurements", "r²SCAN": 205.59, "HSE06": 205.64, "PBEsol": 205.49}, {"member": "TiCl4", "note": "2p3/2 of Cl in TiCl4, bonded to Ti, and to In of the surface; its sort is unchecked against measurements", "r²SCAN": 204.72, "HSE06": 204.81, "PBEsol": 204.65}, {"member": "ZrCl4", "note": "2p3/2 of Cl in ZrCl4, bonded to Zr, and to Ga of the surface; its sort is unchecked against measurements", "r²SCAN": 204.66, "HSE06": 204.71, "PBEsol": 204.6}, {"member": "HfCl4", "note": "2p3/2 of Cl in HfCl4, bonded to Hf, and to Ga of the surface; its sort is unchecked against measurements", "r²SCAN": 204.74, "HSE06": 204.79, "PBEsol": 204.69}], "agreement": {"margin": 0.1, "all methods": {"on_each_member's_sign": {"agree": 4, "disagree": 0}, "on_each_pair's_order": {"agree": 3, "disagree": 0, "too_close_to_tell": 3}}, "HSE06 against r²SCAN": {"on_each_member's_sign": {"agree": 4, "disagree": 0}, "on_each_pair's_order": {"agree": 3, "disagree": 0, "too_close_to_tell": 3}, "mean_difference": 0.06, "mean_absolute_difference_as_percent_of_the_mean_size": 0.0, "mean_absolute_difference_in_changes_between_members_as_percent_of_their_mean_size": 4.3}, "PBEsol against r²SCAN": {"on_each_member's_sign": {"agree": 4, "disagree": 0}, "on_each_pair's_order": {"agree": 3, "disagree": 0, "too_close_to_tell": 3}, "mean_difference": -0.07, "mean_absolute_difference_as_percent_of_the_mean_size": 0.0, "mean_absolute_difference_in_changes_between_members_as_percent_of_their_mean_size": 5.7}}}, {"quantity": "shift from the substrate's own line, of a surface atom that the species has changed, in eV", "methods_and_checks": ["Plane-wave PAW DFT in VASP 6.6.1, as the difference of total energies with and without a core hole, corrected on a surface for the hole's periodic images. Each functional takes the same structure, which r²SCAN+rVV10 in our DFT code relaxed, mostly from a learned potential's proposal. Each element's binding energies are tied to one measured line, so the functionals' agreement on their size shows little, and it's their changes between members that test them. The runs have a frozen core, and on our test molecules r²SCAN's 2p shifts of Al, Si, P and S were on average 6 to 7% larger than all-electron PySCF's, by up to 0.6 eV, and some metals' were off by as large a share or more. A small shift whose initial- and final-state parts nearly cancel can be off by a larger one. A member with unlike atoms of an element gives the sort that its note names. Unless the quantity names an element, that atom can be of another element from one member to the next, as the one that binds comes first. Outside metals each face has its own zero, its vacuum level, so a change of binding energy between faces includes that of their potentials, and spectra wouldn't show it as it stands. Members can differ in their site and coverage, and their own records have the known errors."], "members": [{"member": "SiCl4", "note": "1s of surface O bonded to 3 Zn, and to Si of the species; its sort is unchecked against measurements", "r²SCAN": 1.33, "HSE06": 1.33, "PBEsol": 1.32}, {"member": "TiCl4", "note": "2p3/2 of surface Zn bonded to 3 O, and to Cl of the species; its sort is unchecked against measurements", "r²SCAN": 0.51, "HSE06": 0.53, "PBEsol": 0.48}, {"member": "ZrCl4", "note": "2p3/2 of surface Zn bonded to 3 O, and to Cl of the species; its sort is unchecked against measurements", "r²SCAN": 0.57, "HSE06": 0.58, "PBEsol": 0.53}, {"member": "HfCl4", "note": "2p3/2 of surface Zn bonded to 3 O, and to Cl of the species; its sort is unchecked against measurements", "r²SCAN": 0.59, "HSE06": 0.6, "PBEsol": 0.55}], "agreement": {"margin": 0.1, "all methods": {"on_each_member's_sign": {"agree": 4, "disagree": 0}, "on_each_pair's_order": {"agree": 3, "disagree": 0, "too_close_to_tell": 3}}, "HSE06 against r²SCAN": {"on_each_member's_sign": {"agree": 4, "disagree": 0}, "on_each_pair's_order": {"agree": 3, "disagree": 0, "too_close_to_tell": 3}, "mean_difference": 0.01, "mean_absolute_difference_as_percent_of_the_mean_size": 1.3, "mean_absolute_difference_in_changes_between_members_as_percent_of_their_mean_size": 2.4}, "PBEsol against r²SCAN": {"on_each_member's_sign": {"agree": 4, "disagree": 0}, "on_each_pair's_order": {"agree": 3, "disagree": 0, "too_close_to_tell": 3}, "mean_difference": -0.03, "mean_absolute_difference_as_percent_of_the_mean_size": 4.0, "mean_absolute_difference_in_changes_between_members_as_percent_of_their_mean_size": 4.0}}}]}